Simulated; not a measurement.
{"formula": "Mg2Pd2Pt4P", "space_group": "I4/mmm", "property": "electric field gradients and quadrupole couplings", "method": {"name": "r²SCAN", "program": "dft", "known_error": "In our tests on 74 crystals, 83 quadrupole couplings of various elements lay typically 10% from the measured ones, and within 25% four times in five, though small ones can be far off."}, "notes": ["The gradients are for atoms at rest. Vzz is the tensor's principal value of largest size. A coupling is the size of eQVzz/h, for the isotope's tabulated quadrupole moment Q (Stone, IAEA, INDC(NDS)-0833, 2021).", "Spin–orbit coupling is left out, which can move the gradients at and beside Pt. In our tests it moved some heavy elements' by next to nothing, and Bi's in Bi₂Se₃ by over half."], "caution": "Some of these results are doubtful; see the notes after them.", "structure": {"cell": {"a": 5.867, "c": 8.415}, "sites": [["Mg", "4d", 0, 0.5, 0.25], ["Pd", "4e", 0, 0, 0.2642], ["Pt", "8h", 0.2661, 0.2661, 0], ["P", "2a", 0, 0, 0]], "relaxed_in": "r²SCAN", "starting_structure": "a calculated one from the Alexandria database"}, "values": {"sites": {"Mg": {"Vzz_1e21_V_per_m2": -0.26, "asymmetry": 0.0, "Vzz_axis": "along c", "isotope": "25Mg", "quadrupole_coupling_size_MHz": 1.24, "highest_NQR_line_MHz": 0.373}, "Pd": {"Vzz_1e21_V_per_m2": null}, "Pt": {"Vzz_1e21_V_per_m2": null}, "P": {"Vzz_1e21_V_per_m2": 1.89, "asymmetry": 0.0}}}, "ground_state": {"method": "r²SCAN", "program": "dft", "energy_above_hull_meV_per_atom": 44, "magnetic_order": "none"}, "notes_on_the_results": {"notes": ["In 10²¹ V/m², Vzz comes out as +0.77 (asymmetry 0.00) at Pd and −2.19 (asymmetry 0.76) at Pt. That isn't given as a value, since it's what is left of large parts that cancel, on which our codes have disagreed.", "At P, a coarser mesh of k-points may change the gradient by up to a quarter, or by 0.04 × 10²¹ V/m² where it is small."]}, "run_times": {"this_property": ["r²SCAN single point with electric field gradients (9 atoms, 14×14×14 k-mesh): 13 s on 16 vCPUs (AMD EPYC).", "r²SCAN single point with electric field gradients (9 atoms, 11×11×11 k-mesh): 22 s on 4 vCPUs (AMD EPYC).", "Together these used 4.9 vCPU-minutes."]}}